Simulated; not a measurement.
{"formula": "AgAu2In2", "space_group": "Pmmn", "property": "electric field gradients and quadrupole couplings", "method": {"name": "r²SCAN", "program": "dft", "known_error": "In our tests on 74 crystals, 83 quadrupole couplings of various elements lay typically 10% from the measured ones, and within 25% four times in five, though small ones can be far off."}, "notes": ["Spin–orbit coupling is left out, which can move the gradients at and beside Au and In. In our tests it moved some heavy elements' by next to nothing, and Bi's in Bi₂Se₃ by over half."], "caution": "Some of these results are doubtful; see the notes after them.", "structure": {"origin_choice": 2, "cell": {"a": 4.566, "b": 4.646, "c": 9.937}, "sites": [["Ag", "2a", 0.25, 0.25, 0.1768], ["Au", "2b", 0.25, 0.75, 0.3415], ["Au", "2b", 0.25, 0.75, 0.9968], ["In", "2a", 0.25, 0.25, 0.4901], ["In", "2a", 0.25, 0.25, 0.826]], "relaxed_in": "r²SCAN", "starting_structure": "a calculated one from the Alexandria database"}, "values": {"sites": null}, "ground_state": {"method": "r²SCAN", "program": "dft", "energy_above_hull_meV_per_atom": 31, "magnetic_order": "none"}, "notes_on_the_results": {"notes": ["The gradients are for atoms at rest. Vzz is the tensor's principal value of largest size, in 10²¹ V/m², and η its asymmetry. C_Q is the size of eQVzz/h, for ¹⁹⁷Au, which has spin 3/2 and Q = +547 mb (Stone, IAEA, INDC(NDS)-0833, 2021). A site's number counts its element's sites in the structure's order. None is given as a value, since a gradient at Au didn't settle.", "At Au1, Vzz = −3.30 along b and η = 0.11, so ¹⁹⁷Au has C_Q = 43.6 MHz and its NQR line at 21.8 MHz. A coarser mesh of k-points changes it by 11%.", "The gradient at Au2 didn't settle, since its Vzz of about −0.98 changes by 0.40 on a coarser mesh of k-points.", "By Löwdin's projections, Au1's d orbitals hold 9.63 electrons, and dxy + dx²−y² − (dxz + dyz)/2 − dz² is −0.02, with z along the axis of Vzz. These counts move charge from anions to cations, so they compare only between sites with like neighbours, and to about 0.03 electron. A positive imbalance makes Vzz more positive, but uneven p orbitals, which aren't counted, often outweigh it.", "Vzz at other sites: Ag +2.70, In1 +3.27, In2 −6.54 (with η = 0.87, so of unsure sign).", "At another element's site that isn't called unsure, a coarser mesh of k-points may change the gradient by up to a quarter, or by 0.04 × 10²¹ V/m² where it is small."]}, "run_times": {"this_property": ["r²SCAN single point with electric field gradients, 2 runs (10 atoms, 800 eV cutoff): 43 s (880 k-points) and 79 s (1,890 k-points) on 16 vCPUs (AMD EPYC).", "r²SCAN single point (10 atoms, 432 k-points): 43 s on 4 vCPUs (AMD EPYC).", "Together these used 35 vCPU-minutes."]}}